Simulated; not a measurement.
{"formula": "BaSr2In6", "space_group": "P6/mmm", "property": "optical response and colour of a metal", "method": {"name": "r²SCAN", "program": "dft", "known_error": "In our tests on 21 metals, its reflectance near 633 nm missed the measured one by 4 percentage points in the median, but by 19 to 28 in copper, TiN and AuAl₂, and in an earlier test by 38 in VN."}, "notes": ["The spectrum is that of independent particles, without local fields or spin–orbit coupling. The free electrons' damping isn't calculated, but taken as 0.1 eV. The transitions between bands are smeared by 0.1 eV, and their lifetimes, which would smooth peaks and dips, are left out.", "A reflectance is a flat surface's at normal incidence, and the colour is that of its mirror reflection in daylight. They and ε are means over polarisations. The film is free-standing and has that mean ε, and the sunlight is AM1.5G. The sphere is far smaller than the wavelength, and a value for a range is a mean over photon energy. The dip is the lowest clear local minimum from 390 to 750 nm, and its place is only rough.", "The lowest plasmon is taken as the first energy at which ε₁ rises through zero with an ε₂ under 2, or under 5 if that zero is sharp. The strongest peak of energy loss can lie far higher. Over 8 eV ε₁ often grazes zero, so the plasmon can be many eV wide, and another zero could have counted. Its energy hasn't been tested against measurement."], "structure": {"cell": {"a": 8.439, "c": 4.916}, "sites": [["Ba", "1a", 0, 0, 0], ["Sr", "2c", "1/3", "2/3", 0], ["In", "6k", 0.3353, 0, 0.5]], "relaxed_in": "r²SCAN", "starting_structure": "a calculated one from the Alexandria database"}, "values": {"unscreened_plasma_energy_of_free_electrons_eV": 3.07, "least_unscreened_plasma_energy_over_polarisations_eV": 2.97, "polarisation_of_plasmon_and_onset": "none, as they are those of the mean ε", "lowest_plasmon_eV": 10.23, "interband_onset_eV": null, "reflectance_percent": {"450 nm": 49, "550 nm": 40, "633 nm": 50, "650 nm": 51}, "permittivity_at_633_nm": {"ε1": -5.4, "ε2": 14}, "dip_in_reflectance": {"wavelength_nm": 520, "reflectance_percent": 39}, "interband_ε2": {"0.5 eV": 18, "0.75 eV": 20, "1 eV": 11, "1.25 eV": 10, "1.5 eV": 24, "2 eV": 13, "3 eV": 12, "5 eV": 5.8}, "plasmonic_quality_−ε1/ε2_at_633_nm": 0.39, "colour_CIELAB": {"L*": 71, "a*": 9, "b*": -6, "C*": 11}, "sunlight_absorbed_by_an_opaque_piece_percent": 52, "daylight_through_a_10_nm_film_percent": 38, "width_of_hyperbolic_range_eV": 0.0, "absorption_of_a_small_sphere_in_water_um2_per_um3": {"400 to 700 nm": 15, "700 to 1350 nm": 7.1}, "mean_interband_ε2_from_800_to_2500_nm": 16}, "ground_state": {"method": "r²SCAN", "program": "dft", "energy_above_hull_meV_per_atom": 77, "magnetic_order": "none"}, "notes_on_the_results": {"notes": ["The free electrons' plasma energy is 3.07 eV (3.0 across c and 3.3 along c). The mean ε₁ first rises through zero at 1.01 eV, but with an ε₂ of 12 that is too damped to count as a plasmon. The lowest zero that is sharp, or has little loss, is the plasmon at 10.23 eV.", "Up to 8 eV, the mean ε₂ of the transitions between bands has local peaks of 27 at 1.7 eV and 15 at 2.7 eV. It is already over 1 at 0.3 eV, the lowest energy that is looked at, so no onset is given. A clear window, in which it stays under 1 just above the plasmon, is looked for only where the plasmon lies under 5 eV.", "At 633 nm, by axis, ε is −9.9 + 19i across c and 3.4 + 4.0i along c. Depending on the polarisation, it reflects 65% across c and 20% along c, a contrast of 45 points.", "Between 0.5 and 5 eV, a small sphere of it in water absorbs with its most prominent peak at 0.92 eV, where its cross-section for each volume is 12 μm² per μm³ and ε is −2.9 + 3.7i. By 5 eV that cross-section has risen further, to 101. The sphere's plasmon needs ε₁ near −3.5 and a small ε₂.", "From 2.61 eV to 5.13 eV, ε₁ is negative for one polarisation and positive for another, and that is the widest of several such stretches. But to count as hyperbolic it has to be larger in size than ε₂ in both, and no such range is 0.05 eV wide. Within that stretch it comes nearest at 3.30 eV, where ε is −7.0 + 12i across c and 5.0 + 8.4i along c."]}, "run_times": {"this_property": ["r²SCAN single point with independent-particle optics (9 atoms, 225 k-points, 151 bands, k·p interpolation between the k-points): 1.8 min on 4 vCPUs (Intel Xeon)."]}}